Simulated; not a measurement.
{"molecule": "SnEt2Cl2", "what": "The cross section and rate for the ionisation of dichlorodiethyltin by electrons, with its polarisability, in the gas", "formula": "C4H10Cl2Sn", "ligands": {"Et": "ethyl"}, "about": "Each species is calculated as one molecule in vacuum, in its lowest form found. Molecules are chosen to fill series, and some have never been made.", "series": ["The ions of MEt2Cl2, in the gas", "The ions of SnCl2X2, in the gas", "The ions of SnEtₙCl2, in the gas", "The ions of SnEt₄₋ₙClₙ, in the gas", "The ions of SnEt2Clₙ, in the gas"], "method": {"structure": "The lowest form found of the neutral, a singlet, from starts that the learned potential OrbMol-v2 proposed. It was relaxed in ωB97X-D3(BJ), in PySCF.", "cross_section": "The binary-encounter-Bethe (BEB) model of Kim and Rudd (Phys. Rev. A 50, 3954), a formula with no fitted constant, on the binding and kinetic energies of Hartree–Fock orbitals from PySCF 2.15.1. Those are in def2-TZVP. The level with the largest share (96%) of the orbital that ωB97X-D3(BJ)'s ion lacks is moved to ωB97M-V's vertical ionisation energy, as is any that lies above that, and the others keep Hartree–Fock's energies, which are often too deep. The rates depend strongly on those levels, so they're rougher than the peak. It's the total over all the ions that a collision gives, but leaves out excitation followed by autoionisation. Orbitals of like energies are listed together. Atoms beyond Ne have that basis uncontracted, and SBKJC core potentials, after Huo and Kim (Chem. Phys. Lett. 319, 576). Ionisation from those cores is left out.", "on_G₀W₀'s_levels": "The same sum, on ωB97X-D3(BJ)'s orbitals in that basis, with their binding energies from PySCF's G₀W₀ (density-fitted, by analytic continuation), and with no level moved. Each estimates a band of the photoelectron spectrum, without spin–orbit coupling, though beyond about 20 eV a real band often breaks up into satellites. Levels that DFT puts deeper than 40 eV only keep DFT's energies, and are marked so. A level's make-up is Löwdin's, in the free atoms' orbitals.", "dipole_and_polarisability": "ωB97M-V without its VV10 term, in PySCF, with all electrons in x2c-TZVPPall and diffuse functions. The polarisability is the electronic part alone, from the dipole in small static fields."}, "checks_against_measurements": ["On 13 measured peak cross sections of main-group molecules (etchants, CO2 and halides of Si, Ga, Ge and Sn), BEB on Hartree–Fock's levels is off by a mean of 1.54 Å² (20.6%), and it misses the limits that were set beforehand (20% in values, 50% in their differences, and 85% of those with the right sign). Its mean signed error is -9.8%, and its largest is 3.71 Å². Its differences between related molecules are 38% off, and 10 of the 11 that are clearly not zero have the right sign. On those 13, BEB on G₀W₀'s levels is off by 22.7%, and misses the limits too. On 7 more (alcohols, oxides of nitrogen and C2H2), which are too few to judge, the two are off by 12.5% and 20.6%, or 16.1% and 19.5% with a rough value for SiMe4.", "The rates, and the cross sections away from the peak, aren't checked.", "On 240 measured photoelectron bands up to 20 eV, of 50 small closed-shell molecules with no metal (matched in order), G₀W₀ is off by a mean of 0.24 eV (1.6%) and at most 1.0 eV, which passes the limit of 3% that was set beforehand. On 58 measured first bands of closed shells, many with heavy atoms, G₀W₀ is off by a mean of 0.15 eV (1.3%) and at most 0.5 eV, which passes the limit of 3% that was set beforehand. Radicals' aren't checked.", "On 16 measured polarisabilities (of hydrides, halides, three metallocenes and OsO4), ωB97M-V is off by a mean of 0.31 Å³ (3.6%), which passes the limit of 6% that was set beforehand, as do its trends. It had no case like this one, so this counts as unchecked."], "vertical_ionisation_energy_eV": {"ωB97M-V": 9.86, "PBE0-D3(BJ)": 9.51, "r²SCAN-D4": 9.26, "B2GP-PLYP-D3(BJ)": 9.76, "CCSD(T)": 9.93}, "Hartree–Fock_orbitals_[binding_eV,kinetic_eV,electrons]": [[10.7, 28.0, 2, "moved to the ionisation energy"], [11.6, 24.9, 2], [12.0, 23.6, 2], [12.2, 23.2, 2], [12.7, 23.0, 2], [12.9, 21.4, 2], [13.3, 23.3, 2], [13.9, 26.9, 4], [14.5, 30.7, 4], [15.2, 26.5, 2], [16.2, 23.8, 2], [16.9, 23.9, 4], [17.7, 18.1, 2], [23.2, 32.6, 4], [28.0, 33.3, 4], [28.7, 14.5, 2], [29.2, 14.9, 2], [305.9, 435.9, 8]], "BEB_cross_section_Å²": {"10 eV": 0.0202, "12 eV": 0.362, "15 eV": 2.38, "20 eV": 7.23, "30 eV": 14.0, "50 eV": 19.5, "70 eV": 20.5, "100 eV": 19.7, "200 eV": 15.3, "500 eV": 8.78, "1000 eV": 5.27}, "its_peak": {"eV": 70, "Å²": 20.5}, "BEB_rate_coefficient_for_Maxwellian_electrons_m³_per_s": {"kT = 2 eV": {"value": 3.5e-16, "with_the_methods'_highest_and_lowest_ionisation_energies": [3.5e-16, 4.2e-16]}, "kT = 3 eV": {"value": 3.4e-15, "with_the_methods'_highest_and_lowest_ionisation_energies": [3.4e-15, 3.7e-15]}, "kT = 5 eV": {"value": 2.5e-14, "with_the_methods'_highest_and_lowest_ionisation_energies": [2.5e-14, 2.6e-14]}, "kT = 10 eV": {"value": 1.4e-13, "with_the_methods'_highest_and_lowest_ionisation_energies": [1.4e-13, 1.4e-13]}}, "on_G₀W₀'s_levels": {"G₀W₀_levels_[binding_eV,kinetic_eV,electrons,make-up]": [[10.2, 28.9, 2, "57% C 2p, 21% Cl 3p"], [11.1, 24.6, 4, "82% Cl 3p"], [11.4, 23.5, 2, "97% Cl 3p"], [11.9, 23.5, 2, "71% Cl 3p"], [12.2, 21.9, 2, "67% Cl 3p"], [12.6, 24.9, 2, "56% Cl 3p"], [13.1, 28.3, 2, "51% C 2p, 46% H 1s"], [13.2, 25.2, 2, "36% C 2p, 29% H 1s"], [13.6, 30.9, 4, "70% C 2p"], [14.3, 27.7, 2, "58% C 2p, 24% H 1s"], [15.2, 23.9, 2, "66% C 2p, 24% H 1s"], [15.8, 24.2, 4, "64% C 2p, 30% H 1s"], [16.4, 18.3, 2, "36% C 2p, 24% Sn 5s"], [20.7, 33.3, 4, "38% C 2s, 35% H 1s"], [24.1, 14.7, 2, "89% Cl 3s"], [24.4, 34.0, 4, "57% C 2s, 26% H 1s"], [24.7, 15.0, 2, "72% Cl 3s"], [279.9, 435.5, 8, "99% C 1s", "DFT's"]], "BEB_cross_section_Å²": {"12 eV": 0.523, "15 eV": 3.26, "20 eV": 8.81, "30 eV": 16.4, "50 eV": 22.1, "70 eV": 22.9, "100 eV": 21.8, "200 eV": 16.7, "500 eV": 9.55, "1000 eV": 5.72}, "its_peak": {"eV": 68, "Å²": 22.9}, "BEB_rate_coefficient_for_Maxwellian_electrons_m³_per_s": {"kT = 2 eV": 4.6e-16, "kT = 3 eV": 4.3e-15, "kT = 5 eV": 3e-14, "kT = 10 eV": 1.6e-13}, "agreement": "Its first level, at 10.18 eV, is 3% above ωB97M-V's vertical ionisation energy without its spin–orbit shift. Its peak is 12% above that on Hartree–Fock's levels, and its rate at kT = 3 eV is 27% above theirs."}, "in_ωB97M-V": {"dipole_moment_D": 3.75, "mean_polarisability_Å³": 17.5}, "atoms_in_ωB97X-D3(BJ)_Å": "Sn 0.000 0.000 0.000; C 2.663 -0.502 1.354; C 1.341 -1.224 1.087; H 3.158 -0.215 0.413; H 2.504 0.418 1.939; H 3.357 -1.144 1.918; H 0.838 -1.510 2.025; H 1.492 -2.146 0.503; C -2.646 0.563 -1.366; C -1.950 -0.564 -0.601; H -3.661 0.264 -1.674; H -2.086 0.835 -2.275; H -2.735 1.470 -0.748; H -1.854 -1.473 -1.215; H -2.506 -0.840 0.309; Cl 1.122 0.640 -1.939; Cl -0.236 1.959 1.238", "run_times": ["ωB97X-D3(BJ) relaxations of a neutral species, with its vibrations, and its single points in four functionals and with spin–orbit coupling, and its ions at that structure, its Hartree–Fock orbitals and its dipole in small fields, in PySCF (17 atoms): 897 s on 8 vCPUs (AMD EPYC).", "ωB97X-D3(BJ) single points of a neutral and its cation, with the neutral's Hartree–Fock orbitals and G0W0 levels, in PySCF (17 atoms): 141 s on 8 vCPUs (Intel Xeon)."]}